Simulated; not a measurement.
{"formula": "LiZrNiGa", "space_group": "F-43m", "property": "effective masses", "method": {"name": "r²SCAN without spin–orbit coupling or phonons, as the bare bands' conductivity masses, averaged over each edge's carriers at 300 K", "program": "The DFT code and BoltzTraP2 26.3.1", "known_error": "We have no test on the edges of a gap that may lie between d levels, whose masses depend strongly on the functional."}, "notes": ["The distance to the next band is the least at one k-point, among the states within 0.1 eV of the edge.", "Coordinates of k are in the reciprocal axes of the conventional cell.", "The remaining notes are on the crystal's structure and ground state.", "In an intermetallic compound, boride, carbide or silicide of a transition metal, the gap in r²SCAN can be too wide as well as too narrow."], "values": {"electron_mass_mₑ": 1.1, "electron_density_of_states_mass_mₑ": 5.0, "effective_density_of_conduction_states_at_300_K_per_cm3": 2.8e+20, "conduction_bottom_at": "near k = (0.83, 0, 0)", "distance_to_the_next_conduction_band_eV": 1.42, "hole_mass_mₑ": 1.1, "hole_density_of_states_mass_mₑ": 7.4, "effective_density_of_valence_states_at_300_K_per_cm3": 5.1e+20, "valence_top_at": "near k = (0.33, 0.33, 0)", "distance_to_the_next_valence_band_eV": 0.21}, "structure": {"cell": {"a": 6.077}, "sites": [["Li", "4a", 0, 0, 0], ["Zr", "4c", 0.25, 0.25, 0.25], ["Ni", "4b", 0.5, 0.5, 0.5], ["Ga", "4d", 0.75, 0.75, 0.75]], "relaxed_in": "r²SCAN", "starting_structure": "a calculated one from the Alexandria database"}, "ground_state": {"method": "r²SCAN", "program": "dft", "energy_above_hull_meV_per_atom": 0, "magnetic_order": "none"}, "run_times": {"this_property": ["r²SCAN single point with band energies, 7 runs (4 atoms, 6×6×6 k-mesh): from 5 s (bands at 45 k-points) to 31 s (bands at 320 k-points) on 4 vCPUs (Intel Xeon), summing to 87 s.", "BoltzTraP2, band interpolation and Boltzmann transport (4 atoms, 4 bands, 599 irreducible k-points): 39 s on 4 vCPUs (Intel Xeon).", "Together these used 8.4 vCPU-minutes."]}}